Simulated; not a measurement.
{"formula": "Sr4AlNbO8", "space_group": "P2_1/c", "property": "point defect", "of": {"defect": "Li on Sr's site", "site": ["Sr", "4e", 0.2115, 0.2205, 0.5463]}, "method": {"name": "DD-RSH-CAM supercell at one k-point, with the atoms held where r²SCAN left them after a search in PBEsol, and corrected for its size", "program": "VASP 6.6.1, with our DFT code for the band gap and the permittivities, and pydefect 0.10.1 for the correction", "known_error": "Four deep acceptors' levels were 0.4 to 1.2 eV deeper than measured."}, "notes": ["VASP then ran DD-RSH-CAM on four of the defect's structures and on the perfect cell, with the atoms held. Those are the states that were stable in r²SCAN or might become so, and the hybrid hasn't tested any other charge. The valence-band top is the perfect cell's highest level, moved by r²SCAN's step from its k-point to the true top, and the gap of 6.2 eV is DD-RSH-CAM's by our DFT code. DD-RSH-CAM's share of exact exchange falls from 100% at short range to 28% at long range, which is the inverse of the crystal's electronic permittivity, and is half way between at 0.3 Å. Where a band edge is made of d levels whose shell isn't full, DD-RSH-CAM's gap can be far too wide: by 1 to 3 eV in the monoxides from MnO to NiO (Liu et al., 2020, J. Phys.: Condens. Matter 32, 015502). In our tests it is 0.7 eV too wide in TiO₂, whose shell is empty, and in LiCoO₂, whose cobalt has no moment, it is 6.5 eV where HSE06 gives 4.2.", "The exact exchange is cut off at 7.3 Å, the radius of a sphere of the supercell's volume, but the nearest images lie only 9.2 Å apart. A bond's or an ion's electrons spread over an Å or two, so they partly exchange with their own copies, which lowers the valence band, and can put a level in DD-RSH-CAM too high in the gap by perhaps 0.2 eV.", "The remaining notes are on the crystal's structure and ground state.", "In a wide-gap oxide of Ti, V, Nb, Ta, Mo or W, the gap in r²SCAN is typically 0 to 15% below the measured edge of absorption, by our tests."], "caution": "Some of these results are doubtful; see the notes after them.", "structure": {"cell": {"a": 7.175, "b": 5.821, "c": 19.715, "beta": 97.55}, "sites": [["Sr", "4e", 0.0019, 0.2499, 0.3651], ["Sr", "4e", 0.2115, 0.2205, 0.5463], ["Sr", "4e", 0.3611, 0.7162, 0.7906], ["Sr", "4e", 0.4738, 0.7516, 0.0966], ["Al", "4e", 0.2321, 0.7163, 0.4428], ["Nb", "4e", 0.1609, 0.2406, 0.7111], ["O", "4e", 0.0026, 0.5108, 0.7442], ["O", "4e", 0.049, 0.7099, 0.8747], ["O", "4e", 0.1604, 0.699, 0.0219], ["O", "4e", 0.2526, 0.0844, 0.9431], ["O", "4e", 0.2885, 0.0333, 0.1617], ["O", "4e", 0.2964, 0.5097, 0.1786], ["O", "4e", 0.3212, 0.2239, 0.2948], ["O", "4e", 0.439, 0.6589, 0.9216]], "relaxed_in": "r²SCAN", "starting_structure": "a calculated one from the Materials Project"}, "values": {"stable_charges": null, "transition_levels": null}, "ground_state": {"method": "r²SCAN", "program": "our DFT code", "energy_above_hull_meV_per_atom": 5, "magnetic_order": "none"}, "notes_on_the_results": {"notes": ["Charges from +3 to −1 were calculated, in a supercell of 112 atoms whose images lie 9.2 Å apart. There, at one mean-value k-point, away from Γ, VASP relaxed 16 defect structures with PBEsol, and then, with r²SCAN, the best at each charge that the defect held. A relaxation stops, often at its first step in the second functional, once it is predicted to gain under 4 meV more in the first or 8 meV in the second, and that gain is counted. One that runs out of steps may have up to 50 meV left. The size correction (after Kumagai and Oba) uses a static permittivity of 16 to 43 by axis. Of three sites it is on the one that is lowest at a charge of −1, by 0.07 and 0.08 eV in PBEsol. Its other charges were started only there, and on another site its levels may differ. Of the four sites that Sr has, only three were calculated.", "Its levels in DD-RSH-CAM aren't settled, since the exact exchange reaches too far for a supercell of this shape.", "Counting from the valence-band top, the study from r²SCAN's energies, in HSE06's gap of 4.6 eV, has (0/−1) at 1.27 eV. That puts (0/−1) 3.33 eV below HSE06's conduction-band bottom. That study's energy at a charge of 0 isn't plain r²SCAN's, whose self-interaction tends to spread a carrier. The trapped hole's energy is taken from its orbital, as calculated in the same structure without that carrier.", "These further numbers aren't settled. By DD-RSH-CAM's own states, at +1, 0 and −1, (+1/0) lies 0.93 eV above the valence-band top, and (0/−1) lies 2.26 eV above the valence-band top."]}, "run_times": {"this_property": ["Our DFT code, r²SCAN DFPT permittivity and Born charges with their ground state (56 atoms, 12 k-points, further k-points of its own for the field's response): 70 s on 16 vCPUs (AMD EPYC).", "Our DFT code, RPA@r²SCAN dielectric matrix at one q-point with its ground state (56 atoms, 2 k-points, 3,405 empty bands, 100 eV screening cutoff): 8.2 min on 16 vCPUs (AMD EPYC).", "Our DFT code, DD-RSH-CAM single point (56 atoms, 8 k-points): 4.1 min on 32 vCPUs (Intel Xeon).", "Our DFT code, DD-RSH-CAM's screened stand-in single point with band energies (56 atoms, 8 k-points, bands at 1 k-point): 4.6 min on 32 vCPUs (AMD EPYC).", "Our DFT code, r²SCAN single point (56 atoms, 12 k-points): 9 s on 16 vCPUs (AMD EPYC).", "Our DFT code, HSE06 single point with band energies (56 atoms, 8 k-points, bands at 1 k-point): 3.5 min on 32 vCPUs (Intel Xeon).", "Our DFT code, r²SCAN single point with band energies (56 atoms, 24 k-points, bands at 4 k-points): 17 s on 16 vCPUs (AMD EPYC).", "Our DFT code, r²SCAN DFPT Γ-point phonons, permittivity and Born charges with their ground state (56 atoms, 12 k-points, further k-points of its own for the field's response): 4.1 min on 16 vCPUs (AMD EPYC).", "pydefect, finite-size charge corrections, 25 runs: 2 to 5 s each on 4 vCPUs, summing to 68 s.", "Its runs, timed or not, include those on the perfect crystal, and the semilocal search for the defect's structures."]}}